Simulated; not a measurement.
{"property": "hyperfine couplings of a paramagnetic defect, as ESR and ENDOR would see them", "host": "anatase TiO₂", "formula": "TiO2", "defect": "Y on a site of Ti next to an interstitial H", "symbol": "Y_Ti–H_i", "charge": 1, "spin_S": "1/2", "method": "Every coupling is calculated by DFT, and not measured, in the plane-wave PAW program VASP 6.6.1 (a patched build), with the tensors as in Szász, Hornos, Marsman and Gali (Phys. Rev. B 88, 075202). Each is under its method's name: the screened hybrid HSE06; DD-PBE0, an unscreened hybrid with a share of 1/ε∞ = 0.166 of exact exchange (with ε∞ from r²SCAN in our DFT code); the meta-GGA r²SCAN; or the GGA PBEsol. With less exact exchange a trapped carrier tends to spread further. The cell has 162 sites, on r²SCAN's lattice from our DFT code, with the Γ point alone, a cutoff of 400 eV and the PAW files H, O, Ti_sv and Y_sv. The starting structure and the spin came from an earlier search over sites, shapes and spins, in r²SCAN and HSE06 in our DFT code. HSE06 relaxed it at that spin, aiming at forces under 0.05 eV/Å. Each method was then made self-consistent at that one structure and spin, from HSE06's orbitals. The contact term includes VASP's perturbative term for the core's polarisation at O and Ti, which VASP finds with a GGA's potential in every method. It leaves out the frozen core's polarisation at Y. The calculation is scalar-relativistic, with no spin–orbit coupling, and so has no g shift and no orbital term. It has no vibrations either. Nuclear spins, moments and abundances are from EasySpin's table, after Stone (IAEA INDC(NDS)-0658 and 0650).", "lab_check": "For nuclei other than transition-metal guests' own, the method passed its check against 73 measured couplings of 45 centres: HSE06's median error in a coupling's size was 7%, with 65 within 30%. DD-PBE0's was 7%, r²SCAN's 10% and PBEsol's 19%. HSE06's median error in 16 measured quadrupole couplings' sizes was 8%, and 58 of 71 centres had the point group of their source's model. Signs weren't checked, and many of the measured values were read from abstracts or from others' tables. Another 8 measured centres have no finished calculation.", "known_error": "In tests in HSE06 on a few centres, the largest coupling of the atom with the most spin changed by up to 7% in a cell twice as large (5 centres, in SiC, AlN, Si₃N₄ and HfO₂), by up to 3% with a higher cutoff and finer grids (9 centres), and by under 1% when relaxed further (10). In the first two of those tests, weaker couplings changed by up to 11% and 6%. All of those were at the Γ point. For five more centres in smaller cells of InGaZnO₄, In₂O₃ and ZnO, three of them at a mean-value point, the higher cutoff and finer grids changed none by over 4%. In narrower gaps the spin reaches further, and the errors are larger: for Se⁺ in Si, in PBEsol, 512 sites on a mesh changed the nearest Si's coupling by about 20%, and a weaker one by over a factor of two. Each PAW file was tested on a few small radicals or free ions, against all-electron X2C in PySCF in the same functional, with the coupling's operator by our own code. Each isotope below has VASP's error in a for the worst test with s-like spin, and for the worst with pure p or d spin, whose a comes from polarisation alone, where there was such a test. Those errors are percentages of the all-electron HSE06 value, and a positive one lies on the side away from zero. With p or d spin, much of r²SCAN's and PBEsol's difference from HSE06 in a is this error in the core's treatment, so b and the atoms' spins compare the functionals more fairly. The field gradients weren't tested in that way. Quadrupole couplings of B, Zn, Ga, Ge and In may be somewhat off. Searching 61 defects again, with three times the random moves, found a lower state at 7 of their 183 stable charges (4%).", "definitions": "Couplings are for H = S·A·I, with the state's whole spin S, and include the sign of the isotope's magnetic moment. The isotropic part a is the contact term. The axial part b is half of the dipolar principal value of largest size, so an axial tensor has a + 2b along its axis and a − b across it. At g = 2, 28.0 MHz splits a line by 1 mT. Vzz is the electric field gradient's principal value of largest size, and η is |Vxx − Vyy|/|Vzz|. In the methods other than HSE06, b and Vzz are from the principal values whose axes lie nearest to HSE06's. An atom's spin is the net spin, in electrons, of all the space that is nearer to it than to any other atom, so a vacancy's is shared among its neighbours. The parts by angular momentum are those within its PAW sphere, which misses much of a diffuse orbital and can take in some of a neighbour's. Places are in Å from the defect's middle. They and the axes are in the Cartesian frame of the primitive cell below. A small v is a vacancy.", "notes": ["The search met a lower state, at this charge or another, in which the host had rearranged further or another defect had formed. That state wasn't taken as a start."], "structure_in_HSE06": {"in_words": "One H lies between the sites, with 1 O at 0.97 Å. One Y lies on a 6-fold site of Ti, with 6 O at 2.14 to 2.34 Å and 1 H at 2.76 Å. Those two atoms are 2.76 Å apart.", "atoms_as_element_x_y_z_spin": ["H 0.00 0.59 1.25 0.00", "Y 0.00 -0.59 -1.25 0.00", "O 0.00 -0.36 1.01 0.00", "O -1.93 1.31 1.57 0.00", "O 1.93 1.32 1.59 0.00", "O 0.01 -2.64 -1.84 0.00", "O 2.06 -0.62 -0.68 0.00", "O 0.01 1.48 -1.82 0.00", "O -2.07 -0.61 -0.69 0.00", "O 0.00 -0.58 -3.59 0.90", "Ti 2.13 -0.60 1.23 0.00", "Ti -2.14 -0.59 1.22 0.00", "O 0.00 3.14 0.70 0.00"]}, "spin_on_all_atoms_by_element": {"HSE06": {"H": 0.0, "O": 1.05, "Ti": -0.05, "Y": 0.0}, "DD-PBE0": {"H": 0.0, "O": 1.05, "Ti": -0.05, "Y": 0.0}, "r²SCAN": {"H": 0.0, "O": 1.05, "Ti": -0.05, "Y": 0.0}, "PBEsol": {"H": 0.0, "O": 1.05, "Ti": -0.05, "Y": 0.0}}, "isotopes": {"⁸⁹Y": {"I": "1/2", "γ/2π_MHz/T": -2.095, "natural_abundance_percent": 100.0, "tests_on_radicals": {"with pure d spin": "none", "with s-like spin": {"all_electron_a_in_HSE06_MHz": -782, "VASP's_error_percent": {"HSE06": 3, "r²SCAN": 4, "PBEsol": 3}}, "VASP's_error_in_b_in_HSE06_percent": 8}}, "¹H": {"I": "1/2", "γ/2π_MHz/T": 42.577, "natural_abundance_percent": 99.9885, "tests_on_radicals": {"with s-like spin": {"all_electron_a_in_HSE06_MHz": 1440, "VASP's_error_percent": {"HSE06": 0, "r²SCAN": 1, "PBEsol": 0}}}}, "¹⁷O": {"I": "5/2", "γ/2π_MHz/T": -5.774, "Q_barn": -0.0256, "natural_abundance_percent": 0.038, "tests_on_radicals": {"with s-like spin": {"all_electron_a_in_HSE06_MHz": -275, "VASP's_error_percent": {"HSE06": 3, "r²SCAN": 15, "PBEsol": 6}}, "with pure p spin": {"all_electron_a_in_HSE06_MHz": -58.8, "VASP's_error_percent": {"HSE06": 5, "r²SCAN": 69, "PBEsol": 19}}, "VASP's_error_in_b_in_HSE06_percent": 2}}, "⁴⁷Ti": {"I": "5/2", "γ/2π_MHz/T": -2.404, "Q_barn": 0.302, "natural_abundance_percent": 7.44, "tests_on_radicals": {"with pure d spin": {"all_electron_a_in_HSE06_MHz": 54.8, "VASP's_error_percent": {"HSE06": 21, "r²SCAN": -7}}, "with s-like spin": {"all_electron_a_in_HSE06_MHz": -40.1, "VASP's_error_percent": {"HSE06": -18, "r²SCAN": 28, "PBEsol": -20}}, "VASP's_error_in_b_in_HSE06_percent": 6}}}, "about_the_shells": "No symmetry was imposed on the runs. The approximate point group has those of the crystal's operations that keep the nearby atoms within 0.07 Å (0.2 Å in a flexible network, if its bonds match), and the main spins and their couplings within 15%, in HSE06 or on a mesh if one was run. Spins and tensors are averaged over it, since the supercell and its k-point often have less symmetry than the defect. Where they split like nuclei by more than that, the group found is too low. A shell is the nuclei of one element that lie about as far from the defect's middle and whose principal values match within about 5% of the largest, by symmetry or by chance. Its values are their mean, and its place, neighbours and axis are those of one of them. Only the defect's own atoms, those with the most spin and the most strongly coupled are given, and none that lies nearly as close to the defect's image in the next cell. The values are for one frozen structure, whose spin can be gathered on fewer atoms than ESR finds. A real centre that hops or tunnels between like distortions shows their average, and one on another of the host's sites may differ.", "approximate_point_group": "Cs", "shells": [{"nucleus": "⁸⁹Y", "count": 1, "role": "the defect's own", "place_Å": "0.00 -0.59 -1.25", "from_the_nearest_atom_with_the_most_spin_Å": 2.34, "neighbours": "6 O at 2.14 to 2.34 Å", "spin_on_each_atom": {"HSE06": -0.002, "DD-PBE0": -0.001, "r²SCAN": -0.002, "PBEsol": -0.001}, "spin_in_its_sphere_in_HSE06": {"s": -0.001, "p": -0.002, "d": -0.003}, "isotropic_a_MHz": {"HSE06": 4.81, "DD-PBE0": 4.49, "r²SCAN": 5.06, "PBEsol": 4.04}, "axial_b_MHz": {"HSE06": -0.45, "DD-PBE0": -0.42, "r²SCAN": -0.44, "PBEsol": -0.35}, "principal_values_in_HSE06_MHz": [5.52, 5.0, 3.91], "axis_of_b_in_HSE06": "1.00 0.00 0.00"}, {"nucleus": "¹H", "count": 1, "role": "the defect's own", "place_Å": "0.00 0.59 1.25", "from_the_nearest_atom_with_the_most_spin_Å": 4.98, "neighbours": "1 O at 0.97 Å", "spin_on_each_atom": {"HSE06": 0.0, "DD-PBE0": 0.0, "r²SCAN": 0.0, "PBEsol": 0.0}, "isotropic_a_MHz": {"HSE06": -0.01, "DD-PBE0": -0.01, "r²SCAN": -0.02, "PBEsol": -0.03}, "axial_b_MHz": {"HSE06": 0.56, "DD-PBE0": 0.55, "r²SCAN": 0.54, "PBEsol": 0.49}, "principal_values_in_HSE06_MHz": [1.12, -0.63, -0.52], "axis_of_b_in_HSE06": "0.00 0.25 0.97"}, {"nucleus": "¹⁷O", "count": 1, "role": "the one with the most spin in HSE06", "place_Å": "0.00 -0.58 -3.59", "neighbours": "2 Ti at 2.13 Å and 1 Y at 2.34 Å", "spin_on_each_atom": {"HSE06": 0.897, "DD-PBE0": 0.864, "r²SCAN": 0.843, "PBEsol": 0.718}, "spin_in_its_sphere_in_HSE06": {"s": 0.013, "p": 0.71}, "isotropic_a_MHz": {"HSE06": -48.7, "DD-PBE0": -41.5, "r²SCAN": -98.3, "PBEsol": -26.4}, "core's_part_of_a_in_HSE06_MHz": 112, "axial_b_MHz": {"HSE06": -131, "DD-PBE0": -126, "r²SCAN": -124, "PBEsol": -103}, "principal_values_in_HSE06_MHz": [-310, 83.1, 80.6], "axis_of_b_in_HSE06": "1.00 0.00 0.00", "quadrupole_coupling_eQVzz/h_MHz": {"HSE06": -14.7, "DD-PBE0": -14.1, "r²SCAN": -13.7, "PBEsol": -10.9}, "η_in_HSE06": 0.3}, {"nucleus": "¹⁷O", "count": 2, "place_Å": "1.86 1.27 -4.07", "from_the_nearest_atom_with_the_most_spin_Å": 2.67, "neighbours": "3 Ti at 1.92 to 2.00 Å", "spin_on_each_atom": {"HSE06": 0.035, "DD-PBE0": 0.041, "r²SCAN": 0.046, "PBEsol": 0.063}, "spin_in_its_sphere_in_HSE06": {"s": 0.001, "p": 0.032}, "isotropic_a_MHz": {"HSE06": -9.73, "DD-PBE0": -9.21, "r²SCAN": -12.0, "PBEsol": -7.83}, "core's_part_of_a_in_HSE06_MHz": 5.14, "axial_b_MHz": {"HSE06": -6.29, "DD-PBE0": -7.22, "r²SCAN": -7.89, "PBEsol": -10.0}, "principal_values_in_HSE06_MHz": [-22.3, -3.5, -3.39], "axis_of_b_in_HSE06": "0.45 0.86 -0.23", "quadrupole_coupling_eQVzz/h_MHz": {"HSE06": 1.17, "DD-PBE0": 1.12, "r²SCAN": 1.05, "PBEsol": 1.11}, "η_in_HSE06": 0.96}, {"nucleus": "¹⁷O", "count": 2, "place_Å": "1.87 -2.44 -4.08", "from_the_nearest_atom_with_the_most_spin_Å": 2.69, "neighbours": "3 Ti at 1.92 to 1.99 Å", "spin_on_each_atom": {"HSE06": 0.035, "DD-PBE0": 0.042, "r²SCAN": 0.046, "PBEsol": 0.064}, "spin_in_its_sphere_in_HSE06": {"s": 0.001, "p": 0.032}, "isotropic_a_MHz": {"HSE06": -9.48, "DD-PBE0": -8.97, "r²SCAN": -11.8, "PBEsol": -7.64}, "core's_part_of_a_in_HSE06_MHz": 5.16, "axial_b_MHz": {"HSE06": -6.3, "DD-PBE0": -7.25, "r²SCAN": -7.93, "PBEsol": -10.1}, "principal_values_in_HSE06_MHz": [-22.1, -3.24, -3.13], "axis_of_b_in_HSE06": "-0.44 0.87 0.23", "quadrupole_coupling_eQVzz/h_MHz": {"HSE06": 1.2, "DD-PBE0": 1.14, "r²SCAN": 1.06, "PBEsol": 1.12}, "η_in_HSE06": 0.98}, {"nucleus": "⁴⁷Ti", "count": 1, "place_Å": "0.00 -2.70 -3.75", "from_the_nearest_atom_with_the_most_spin_Å": 2.13, "neighbours": "6 O at 1.82 to 2.13 Å", "spin_on_each_atom": {"HSE06": -0.02, "DD-PBE0": -0.02, "r²SCAN": -0.021, "PBEsol": -0.019}, "spin_in_its_sphere_in_HSE06": {"s": -0.001, "p": -0.003, "d": -0.019}, "isotropic_a_MHz": {"HSE06": 2.82, "DD-PBE0": 2.6, "r²SCAN": 4.0, "PBEsol": 2.35}, "core's_part_of_a_in_HSE06_MHz": -0.97, "axial_b_MHz": {"HSE06": -0.15, "DD-PBE0": -0.14, "r²SCAN": -0.18, "PBEsol": -0.09}, "principal_values_in_HSE06_MHz": [3.05, 2.88, 2.52], "axis_of_b_in_HSE06": "0.00 0.03 1.00", "quadrupole_coupling_eQVzz/h_MHz": {"HSE06": 28.1, "DD-PBE0": 27.3, "r²SCAN": 27.0, "PBEsol": 24.2}, "η_in_HSE06": 0.56}, {"nucleus": "⁴⁷Ti", "count": 1, "place_Å": "-0.01 1.55 -3.74", "from_the_nearest_atom_with_the_most_spin_Å": 2.13, "neighbours": "6 O at 1.83 to 2.13 Å", "spin_on_each_atom": {"HSE06": -0.019, "DD-PBE0": -0.019, "r²SCAN": -0.02, "PBEsol": -0.018}, "spin_in_its_sphere_in_HSE06": {"s": -0.001, "p": -0.003, "d": -0.018}, "isotropic_a_MHz": {"HSE06": 2.77, "DD-PBE0": 2.56, "r²SCAN": 3.9, "PBEsol": 2.33}, "core's_part_of_a_in_HSE06_MHz": -0.93, "axial_b_MHz": {"HSE06": -0.14, "DD-PBE0": -0.13, "r²SCAN": -0.17, "PBEsol": -0.09}, "principal_values_in_HSE06_MHz": [3.0, 2.82, 2.48], "axis_of_b_in_HSE06": "0.00 -0.02 1.00", "quadrupole_coupling_eQVzz/h_MHz": {"HSE06": 30.1, "DD-PBE0": 29.3, "r²SCAN": 29.0, "PBEsol": 26.3}, "η_in_HSE06": 0.46}], "agreement_between_methods": {"about": "Each is against HSE06. The overlap is 1 − Σ|s − s′|/Σ(|s| + |s′|) over all atoms, and is 1 where their spins are the same. The counts and the mean are over the shells above that have a principal value of 5 MHz or more in HSE06, and the mean is of the changes' sizes, in the principal value whose axis lies nearest to that of HSE06's largest.", "DD-PBE0": {"overlap_of_the_atoms'_spins": 0.97, "shells_with_the_same_sign_of_a": "4 of 4", "same_strongest_shell": true, "mean_change_in_the_largest_principal_value_percent": 6}, "r²SCAN": {"overlap_of_the_atoms'_spins": 0.95, "shells_with_the_same_sign_of_a": "4 of 4", "same_strongest_shell": true, "mean_change_in_the_largest_principal_value_percent": 17}, "PBEsol": {"overlap_of_the_atoms'_spins": 0.83, "shells_with_the_same_sign_of_a": "4 of 4", "same_strongest_shell": true, "mean_change_in_the_largest_principal_value_percent": 23}}, "host_crystal": {"space_group": "I4_1/amd", "primitive_cell_Å": ["-3.7775 0.0000 0.0000", "0.0000 -3.7775 0.0000", "1.8888 1.8888 4.7904"], "supercell_matrix": [[2, -1, 2], [1, -2, -2], [4, 1, 1]], "nearest_image_Å": 12.8}, "run_times": ["a rough start in PBEsol or PBEsol+U, an HSE06 relaxation, and the couplings in HSE06 and then in the three other methods, in VASP (163 atoms): 12,934 s on 16 vCPUs (AMD EPYC)."]}